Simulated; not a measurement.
{"formula": "K3U2VTe6", "space_group": "C2/m", "property": "band gap", "method": {"name": "HSE06, without phonons or spin–orbit coupling", "program": "dft", "known_error": "We have no test on such magnets, and in our tests on four magnetic dioxides of actinides HSE06 missed the measured gap by 0.3 eV on average."}, "notes": ["The least direct gap is taken within one spin.", "Spin–orbit coupling, which is left out, splits the 5f bands of uranium, and may change this gap markedly.", "HSE06's band edges were sought on its k-mesh, at points where the ground state's bands lie at or near their edges, and where its own levels pointed to a narrower gap. So a place that symmetry doesn't fix is usually taken from those bands, and is only rough.", "HSE06 can open a false gap in a magnetic chalcogenide, pnictide or intermetallic compound of V, Cr, Fe, Co or Ni that is really a metal, or make a real gap far too wide: in one of our tests three times the measured one.", "Coordinates of k are in the reciprocal axes of the conventional cell.", "The remaining notes are on the crystal's structure and ground state.", "A partly filled 5f shell has several states in r²SCAN, and a calculation can end in one that is up to 0.1 eV per atom above the lowest, with another gap and another ranking of the magnetic orders.", "The ground state's moments on uranium are the spins alone, without the orbital moments that spin–orbit coupling brings. The real moments on uranium, and their order, may be quite different, or they may vanish.", "r²SCAN+rVV10 can choose the wrong magnetic order, or give one to a crystal that really has none."], "caution": "The crystal's structure or ground state is in some doubt; see the notes after the results.", "structure": {"cell": {"a": 7.725, "b": 13.135, "c": 8.504, "beta": 107.42}, "sites": [["K", "2a", 0, 0, 0], ["K", "4g", 0, 0.3284, 0], ["U", "4h", 0, 0.1674, 0.5], ["V", "2d", 0, 0.5, 0.5], ["Te", "4i", 0.2517, 0, 0.7071], ["Te", "8j", 0.2264, 0.342, 0.708]], "relaxed_in": "r²SCAN+rVV10", "starting_structure": "a calculated one from the Alexandria database"}, "values": {"band_gap_eV": 0.6, "gap_type": "indirect, but nearly direct", "valence_top_at": "zone-boundary point k = (0, 1, 0.5)", "conduction_bottom_at": "near k = (0, 0.71, 0)", "least_direct_gap_eV": 0.62, "least_direct_gap_at": "zone-boundary point k = (0, 1, 0.5)", "band_gap_with_spin_orbit_eV": null}, "ground_state": {"method": "r²SCAN+rVV10", "program": "dft", "energy_above_hull_meV_per_atom": 11, "band_gap_eV": 0.22, "band_gap_with_spin_orbit_eV": 0.25, "magnetic_order": "ferromagnetic", "kind_of_order_is_decided_in_this_method": false}, "notes_on_the_results": {"notes": ["Both edges belong to the majority spin.", "HSE06 with spin–orbit coupling isn't set up here for magnets. The change that the coupling makes in r²SCAN+rVV10 would leave a gap of 0.63 eV, but what it does to this partly filled shell there needn't hold in HSE06.", "The remaining notes are on the crystal's structure and ground state.", "The magnetic order is undecided, since the lowest states are too close to rank with confidence.", "Calculated moments can open a gap as narrow as this crystal's in one that is really a metal, as r²SCAN's do in TaSe₂, though a real gap may also be wider.", "A run with spin–orbit coupling can settle in several states, so it was started both afresh and from the saved density of a run without the coupling. The start from the density gives the values with the coupling, since it ended 21 meV per uranium atom below the fresh start, which had a gap of 0.19 eV. These starts can't rule out a still lower state. Each run that read the density was on the DFT code, and its time includes a repeat of the run that saved it."]}, "run_times": {"this_property": ["HSE06 single point with band energies, 3 runs (12 atoms, 3×3×3 k-mesh, spin-polarised): from 13 min to 24 min (both of those: bands at 7 k-points) on 16 vCPUs (Intel Xeon), summing to 57 min.", "PBEsol+U single point, 2 runs (12 atoms, 8 k-points, spin-polarised): 18 s to 3.4 min each on 4 vCPUs (Intel Xeon).", "PBEsol+U search for the lowest filling of the orbitals (12 atoms, 8 k-points, spin-polarised, light settings): 3.0 min on 4 vCPUs (Intel Xeon).", "Together these used 16 vCPU-hours."]}}